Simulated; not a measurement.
{"formula": "LaPdPt4", "space_group": "F-43m", "property": "Bader charges", "method": {"name": "r²SCAN, with Bader's analysis of the density", "program": "our DFT code", "known_error": "In our tests on over 100 crystals, our DFT code's and VASP's mean charges of an element differed by 0.01 e in the median, and by about 0.3 e at most, in perchlorates, where our DFT code's match a calculation with all the electrons."}, "notes": ["A Bader charge is not an oxidation state: in a salt it's usually smaller, and in an alloy it also counts how the atoms share the space.", "Our own script averages the atoms' charges, and gives any maximum of the density on a bond between two like atoms of a non-metal or metalloid to those atoms.", "Electrons between the atoms, as in an electride, count as an atom's unless the density has a maximum there.", "The values leave out spin–orbit coupling."], "values": {"mean_charges_e": {"La": 1.7, "Pd": -0.06, "Pt": -0.41}, "mean_basin_volumes_Å3": {"La": 18.3, "Pd": 18.3, "Pt": 18.2}}, "structure": {"cell": {"a": 7.591}, "sites": [["La", "4a", 0, 0, 0], ["Pd", "4c", 0.25, 0.25, 0.25], ["Pt", "16e", 0.6245, 0.6245, 0.6245]], "relaxed_in": "r²SCAN", "starting_structure": "a calculated one from the Alexandria database"}, "ground_state": {"method": "r²SCAN", "program": "our DFT code", "energy_above_hull_meV_per_atom": 61, "magnetic_order": "none"}, "notes_on_the_results": {"notes": ["The remaining notes are on the crystal's structure and ground state.", "The crystal lies 61 meV per atom above another structure of this formula, one built by analogy with a form of CePdPt₄, in space group P-6m2."]}, "run_times": {"this_property": ["Our DFT code, r²SCAN single point with Bader charges (6 atoms, 9×9×9 k-mesh): 18 s on 4 vCPUs (Intel Xeon)."]}}